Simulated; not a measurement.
{"formula": "Mg5(BO3)3F", "space_group": "Pnma", "property": "spin–orbit splittings at the band edges", "method": {"name": "r²SCAN with spin–orbit coupling", "program": "dft", "known_error": "In our tests on 11 semiconductors with no atom heavier than tellurium, r²SCAN's split-off energies were typically 5% under the measured ones (in Carrier and Wei, arXiv:cond-mat/0403409), while its gaps are usually too narrow, and its spin splittings have had only one test against measurement (Sakano et al., arXiv:1205.3005)."}, "notes": ["The bands, and so the gap, were made self-consistent with spin–orbit coupling, with no atom moved.", "The crystal has an inversion, which with time reversal keeps every level twofold, so no band's spins are split.", "Coordinates of k are in the reciprocal axes of the conventional cell.", "The remaining notes are on the crystal's structure and ground state.", "The gap in r²SCAN is typically 20 to 30% too narrow, by our tests."], "values": {"r²SCAN_gap_without_the_coupling_eV": 6.17, "r²SCAN_gap_with_the_coupling_eV": 6.17, "valence_top_at": "near k = (0, 0, 0.46)", "conduction_bottom_at": "Γ", "valence_spin_splitting_meV": 0, "valence_spin_splitting_coefficient_α_eV_Å": 0, "conduction_spin_splitting_meV": 0, "conduction_spin_splitting_coefficient_α_eV_Å": 0}, "structure": {"cell": {"a": 10.046, "b": 14.822, "c": 4.528}, "sites": [["Mg", "4c", 0.0808, 0.25, 0.0027], ["Mg", "8d", 0.1312, 0.0571, 0.4996], ["Mg", "8d", 0.1515, 0.6487, 0.4891], ["B", "4c", 0.2223, 0.25, 0.4538], ["B", "8d", 0.0743, 0.576, 0.0354], ["O", "4c", 0.2537, 0.25, 0.7486], ["O", "8d", 0.0079, 0.1352, 0.8112], ["O", "8d", 0.0542, 0.5546, 0.7431], ["O", "8d", 0.1845, 0.5455, 0.194], ["O", "8d", 0.2007, 0.171, 0.2975], ["F", "4c", 0.4427, 0.25, 0.1849]], "relaxed_in": "r²SCAN", "starting_structure": "a calculated one from the Materials Project"}, "ground_state": {"method": "r²SCAN", "program": "dft", "energy_above_hull_meV_per_atom": 0, "magnetic_order": "none"}, "notes_on_the_results": {"notes": ["Without the coupling, neither edge is a threefold level that lies clear of the other bands, so no split-off energy is given."]}, "run_times": {"this_property": ["r²SCAN+SOC single point with band energies (72 atoms, 16 k-points, with a search for the band edges over many further k-points): 53 s on 16 vCPUs (AMD EPYC)."]}}